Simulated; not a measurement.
{"material": "amorphous Ge₀.₇Si₀.₃O₂ on monolayer WSe₂", "family": "amorphous insulators on monolayer channels", "design": {"channel": "WSe2", "host": "Ge", "guest": "Si", "share": 0.3, "nitrogen": 0}, "what": "one periodic stack of amorphous Ge₀.₇Si₀.₃O₂ and monolayer WSe₂, with two interfaces", "formula": "W12Ge32H8O96Se24Si14", "method": "A stack is periodic, with one perfect trigonal prismatic sheet of 12 formula units between the two faces of a film of the insulator. The film was melted and quenched alone by the learned potential PET-MAD, with every mass set to 25 u, and four hydrogens on each face, which extra anions balance (two H₂O in an oxide). Restraints kept it within 21 Å, the anions apart, and each hydrogen on an anion near its face. That potential, with D3's dispersion, laid the sheet on the film and set the stack's height. Then r²SCAN+rVV10 relaxed its atoms for up to about eight steps at Γ, and r²SCAN at one other k-point lined up the sheet and the film's middle by the potentials at their atoms. The insulator's edges are medians over 6 cells of the glass alone, which PET-MAD quenched and r²SCAN relaxed. They are from PBE0 with 1/ε∞ of exact exchange, in one snapshot of PET-MAD's zero-point and 300 K vibrations. The sheet is cut from the 2H crystal, as r²SCAN+rVV10 relaxes that. Its edges are the free sheet's in HSE06, each moved as spin–orbit coupling moves r²SCAN's. The code is our DFT code, but for the crystal, the spin–orbit shifts and the glass's ε∞, which are VASP's.", "check_against_measurements": {"summary": "This method failed its check, against 20 barriers for holes by photoemission on MoS₂ and WS₂ of one or more layers. A change of insulator was 1.31 eV off (root mean square), where 0.5 was allowed and predicting no change gives 1.28. The values were 1.0 eV off, and the worst, one each of TiO₂ and ZnO, 2.5 eV. Three changes of channel on silica were 0.95 eV off, against 0.57. Six conduction edges by internal photoemission were from 0.4 eV too low to 1.4 eV too high. These figures are from before hydrogen was tethered to the anions in the melt. The channel's gap, which the barrier for electrons subtracts, is unchecked, as are the density, the permittivity and the bonds.", "properties": {}}, "caveats": ["The barriers rest on the dipoles of the film's faces, which the potential and the assumed amount of hydrogen set, and the standard errors leave that out. The potential feels no long-range field, and nothing keeps a film unpolarised. So a stack's barriers are for the film's middle, between faces whose own can differ by 2 eV. An insulator that is grown on a sheet may meet it quite differently, and its screening of the sheet's gap isn't included.", "A stack has a gap if r²SCAN gives it over 0.3 eV at its one k-point. The others are averaged in, and the mean is unsound if they are the majority.", "By our own rule, a cell is partly crystallised if its cations' strongest Bragg peak is over half a perfect crystal's. Glassy ones have 0.15 to 0.4 of it, and some lie between.", "The hybrid's gaps of these glasses can miss those of real films by about 2 eV either way. Silica's is 9.9 eV against a measured 8.9 (Afanas'ev and Stesmans, 2000).", "The quick quench leaves defects in some films, such as molecules of water, or silicon with under four anions."], "this_stack": {"electron_barrier_ev": 1.919, "hole_barrier_ev": 3.758, "r2scan_gap_at_one_k_point_ev": 0.096}, "mean_of_all_stacks": {"electron_barrier_ev": 0.684, "hole_barrier_ev": 4.999, "percent_with_a_gap": 81.25}, "partly_crystallised": false, "strongest_bragg_peak_of_the_cations": 0.179, "closest_pair_across_without_hydrogen": {"atoms": "Se–O", "angstrom": 2.92}, "hydrogens_on_no_anion": 0, "oxygens_with_two_or_more_hydrogens": 0, "silicons_with_under_four_anions": 0, "quench_ps": 13.8, "structure_from_learned_potential": {"lattice_angstrom": [[11.424, 0.0, 0.0], [-5.712, 9.894, 0.0], [0.0, 0.0, 28.13]], "sites_fractional": [["W", 0.1882, 0.6678, 0.0635], ["Se", 0.8554, 0.3345, 0.0039], ["Se", 0.8562, 0.3348, 0.1211], ["W", 0.3561, 0.0003, 0.0644], ["Se", 0.0218, 0.667, 0.0041], ["Se", 0.0205, 0.6666, 0.1227], ["W", 0.19, 0.1665, 0.0626], ["Se", 0.8558, 0.8332, 0.0035], ["Se", 0.8541, 0.8362, 0.1203], ["W", 0.3554, 0.5011, 0.0631], ["Se", 0.0239, 0.1677, 0.0029], ["Se", 0.0229, 0.1672, 0.1203], ["W", 0.5221, 0.8344, 0.0633], ["Se", 0.1893, 0.502, 0.0038], ["Se", 0.1868, 0.4994, 0.1217], ["W", 0.5221, 0.3345, 0.0634], ["Se", 0.1909, 0.9983, 0.0053], ["Se", 0.1878, 0.0005, 0.1229], ["W", 0.6873, 0.6666, 0.0627], ["Se", 0.3562, 0.3346, 0.0038], ["Se", 0.3544, 0.3341, 0.1222], ["W", 0.8551, 0.002, 0.0616], ["Se", 0.5211, 0.6677, 0.004], ["Se", 0.5217, 0.6672, 0.1224], ["W", 0.6887, 0.1675, 0.0628], ["Se", 0.3552, 0.8344, 0.0046], ["Se", 0.3557, 0.8331, 0.123], ["W", 0.8546, 0.501, 0.063], ["Se", 0.5211, 0.167, 0.0044], ["Se", 0.524, 0.1691, 0.1229], ["W", 0.0223, 0.8333, 0.0634], ["Se", 0.6877, 0.5001, 0.0037], ["Se", 0.689, 0.5019, 0.1224], ["W", 0.022, 0.3338, 0.0623], ["Se", 0.6869, 0.0005, 0.0031], ["Se", 0.6903, 0.0021, 0.1218], ["Ge", 0.6561, 0.7985, 0.4889], ["O", 0.123, 0.9247, 0.7329], ["Ge", 0.2992, 0.8007, 0.4345], ["O", 0.431, 0.853, 0.5901], ["Ge", 0.2318, 0.0337, 0.4514], ["Si", 0.8539, 0.0878, 0.3498], ["O", 0.6163, 0.4411, 0.461], ["O", 0.1746, 0.9134, 0.2503], ["O", 0.6486, 0.1028, 0.5691], ["O", 0.3038, 0.6216, 0.5653], ["O", 0.3482, 0.0322, 0.8702], ["Si", 0.1859, 0.7852, 0.2715], ["O", 0.6533, 0.7628, 0.4298], ["Ge", 0.0484, 0.6856, 0.8332], ["O", 0.873, 0.3871, 0.588], ["O", 0.794, 0.4013, 0.2221], ["O", 0.1825, 0.6773, 0.8082], ["O", 0.4349, 0.8716, 0.8202], ["O", 0.651, 0.5566, 0.3782], ["O", 0.9661, 0.4394, 0.4105], ["O", 0.7344, 0.0798, 0.7571], ["Ge", 0.9022, 0.496, 0.2705], ["O", 0.568, 0.5365, 0.6435], ["O", 0.0362, 0.4531, 0.24], ["Si", 0.3384, 0.7167, 0.8016], ["O", 0.7363, 0.949, 0.2391], ["Si", 0.1161, 0.1079, 0.3679], ["O", 0.0924, 0.1234, 0.564], ["O", 0.2308, 0.194, 0.7548], ["O", 0.9513, 0.7124, 0.7916], ["O", 0.4893, 0.8258, 0.2817], ["O", 0.7838, 0.5543, 0.2859], ["Ge", 0.1046, 0.9812, 0.5478], ["Ge", 0.4557, 0.7736, 0.5377], ["O", 0.5695, 0.7035, 0.7086], ["O", 0.7497, 0.5743, 0.5506], ["Ge", 0.3464, 0.3237, 0.4202], ["Si", 0.0084, 0.56, 0.4478], ["Si", 0.8166, 0.4037, 0.8523], ["O", 0.2508, 0.5776, 0.3115], ["O", 0.2032, 0.2644, 0.385], ["Si", 0.6481, 0.5072, 0.7944], ["O", 0.3058, 0.2062, 0.4676], ["O", 0.3076, 0.5094, 0.22], ["O", 0.4477, 0.2893, 0.6974], ["O", 0.0585, 0.5217, 0.4975], ["Ge", 0.3789, 0.3427, 0.7409], ["Ge", 0.5368, 0.3731, 0.6464], ["O", 0.6987, 0.2864, 0.7394], ["O", 0.9298, 0.1576, 0.2999], ["O", 0.8458, 0.3151, 0.8136], ["O", 0.037, 0.6618, 0.2838], ["O", 0.7346, 0.7818, 0.6108], ["Ge", 0.7904, 0.2496, 0.5494], ["Ge", 0.435, 0.0241, 0.8195], ["O", 0.7406, 0.1651, 0.6588], ["O", 0.8185, 0.1912, 0.3773], ["O", 0.4897, 0.3903, 0.7894], ["O", 0.3262, 0.7087, 0.4852], ["O", 0.1415, 0.0094, 0.8187], ["O", 0.4677, 0.3028, 0.3892], ["Ge", 0.0662, 0.9661, 0.2724], ["O", 0.2806, 0.8288, 0.3183], ["O", 0.4213, 0.2719, 0.6025], ["O", 0.6104, 0.7979, 0.8875], ["Ge", 0.2064, 0.561, 0.2512], ["O", 0.9217, 0.8353, 0.2993], ["O", 0.3429, 0.6203, 0.6576], ["O", 0.9881, 0.833, 0.5776], ["O", 0.1922, 0.0089, 0.6464], ["O", 0.9155, 0.2183, 0.205], ["O", 0.9083, 0.2044, 0.5292], ["O", 0.6025, 0.1468, 0.8215], ["O", 0.2783, 0.8266, 0.6668], ["O", 0.1058, 0.8128, 0.8766], ["O", 0.8891, 0.5863, 0.465], ["O", 0.7219, 0.9432, 0.3398], ["O", 0.3419, 0.4673, 0.7266], ["Si", 0.4057, 0.6239, 0.709], ["Ge", 0.0135, 0.4409, 0.6244], ["O", 0.1127, 0.6135, 0.6139], ["O", 0.3608, 0.0534, 0.7705], ["O", 0.713, 0.4505, 0.8324], ["O", 0.4891, 0.5166, 0.8998], ["Ge", 0.8901, 0.6918, 0.7326], ["O", 0.8121, 0.8418, 0.5142], ["O", 0.2419, 0.7235, 0.23], ["Si", 0.8467, 0.3453, 0.3728], ["Ge", 0.1484, 0.8594, 0.6791], ["Ge", 0.2883, 0.7134, 0.6252], ["O", 0.534, 0.673, 0.528], ["O", 0.6064, 0.9214, 0.6627], ["Ge", 0.6785, 0.6995, 0.6657], ["O", 0.5024, 0.6796, 0.344], ["O", 0.7298, 0.5453, 0.744], ["Ge", 0.0692, 0.2592, 0.5533], ["O", 0.1645, 0.0134, 0.3948], ["Ge", 0.7485, 0.4817, 0.5003], ["O", 0.5873, 0.9052, 0.5024], ["O", 0.0049, 0.6965, 0.6895], ["Ge", 0.5468, 0.6238, 0.3938], ["O", 0.4714, 0.0844, 0.6411], ["O", 0.9567, 0.5389, 0.8661], ["Ge", 0.3769, 0.7427, 0.3305], ["O", 0.3368, 0.961, 0.4533], ["O", 0.9604, 0.062, 0.3798], ["O", 0.1443, 0.0516, 0.9092], ["O", 0.9465, 0.4142, 0.6826], ["O", 0.1272, 0.6989, 0.4254], ["Si", 0.2157, 0.049, 0.7673], ["Ge", 0.8967, 0.0898, 0.2428], ["Si", 0.8071, 0.6985, 0.2709], ["Si", 0.1852, 0.9756, 0.8691], ["O", 0.4015, 0.7907, 0.3926], ["O", 0.8576, 0.723, 0.2145], ["Si", 0.7232, 0.2006, 0.7806], ["O", 0.4067, 0.4978, 0.428], ["Ge", 0.5316, 0.6438, 0.8571], ["O", 0.6974, 0.3924, 0.6478], ["O", 0.7338, 0.3222, 0.5075], ["Ge", 0.8141, 0.7477, 0.5634], ["Si", 0.6213, 0.4159, 0.4032], ["Ge", 0.5841, 0.0291, 0.6248], ["O", 0.1933, 0.3803, 0.5132], ["O", 0.7559, 0.3209, 0.9017], ["O", 0.6675, 0.7031, 0.2756], ["O", 0.8841, 0.3921, 0.3192], ["O", 0.7177, 0.3574, 0.3899], ["O", 0.0899, 0.9452, 0.4876], ["O", 0.829, 0.781, 0.7], ["Ge", 0.6467, 0.8413, 0.2894], ["Ge", 0.7747, 0.0309, 0.6965], ["Ge", 0.2125, 0.5419, 0.5135], ["O", 0.2736, 0.0193, 0.5576], ["O", 0.3607, 0.7016, 0.7464], ["O", 0.0893, 0.3447, 0.6079], ["O", 0.0115, 0.033, 0.226], ["Ge", 0.768, 0.3188, 0.6826], ["O", 0.1468, 0.0987, 0.3122], ["O", 0.3813, 0.6229, 0.8321], ["O", 0.6442, 0.6383, 0.816], ["Ge", 0.3428, 0.0958, 0.6122], ["H", 0.8155, 0.3323, 0.2138], ["H", 0.3865, 0.5325, 0.2391], ["H", 0.8834, 0.8135, 0.2044], ["H", 0.9736, 0.3116, 0.2206], ["H", 0.5937, 0.8617, 0.8706], ["H", 0.4803, 0.4361, 0.8853], ["H", 0.0878, 0.0846, 0.897], ["H", 0.6831, 0.2303, 0.8962]]}, "structure_after_r2scan": {"lattice_angstrom": [[11.424, 0.0, 0.0], [-5.712, 9.894, 0.0], [0.0, 0.0, 28.13]], "sites_fractional": [["W", 0.2427, 0.7016, 0.0641], ["Se", 0.9084, 0.3664, 0.0039], ["Se", 0.9097, 0.368, 0.1227], ["W", 0.4055, 0.0307, 0.0653], ["Se", 0.0736, 0.6972, 0.0042], ["Se", 0.0724, 0.6962, 0.1239], ["W", 0.2429, 0.2, 0.0638], ["Se", 0.9084, 0.8656, 0.0041], ["Se", 0.9083, 0.8677, 0.1217], ["W", 0.4046, 0.5316, 0.064], ["Se", 0.0754, 0.1978, 0.0036], ["Se", 0.0743, 0.1975, 0.123], ["W", 0.5733, 0.8617, 0.0638], ["Se", 0.2399, 0.5327, 0.0043], ["Se", 0.2379, 0.5317, 0.1229], ["W", 0.5749, 0.3633, 0.0639], ["Se", 0.2424, 0.0309, 0.0055], ["Se", 0.2386, 0.0313, 0.1242], ["W", 0.7418, 0.6991, 0.0635], ["Se", 0.4084, 0.3656, 0.0046], ["Se", 0.4083, 0.3661, 0.1235], ["W", 0.9055, 0.0334, 0.063], ["Se", 0.5729, 0.6965, 0.0042], ["Se", 0.5739, 0.6966, 0.1237], ["W", 0.7439, 0.2015, 0.0638], ["Se", 0.4082, 0.8665, 0.0047], ["Se", 0.4085, 0.8644, 0.1245], ["W", 0.9033, 0.5317, 0.0635], ["Se", 0.5728, 0.1959, 0.0051], ["Se", 0.5756, 0.1984, 0.1241], ["W", 0.0744, 0.8621, 0.064], ["Se", 0.7384, 0.531, 0.0036], ["Se", 0.7392, 0.5317, 0.1238], ["W", 0.0737, 0.3619, 0.0633], ["Se", 0.7384, 0.0314, 0.0039], ["Se", 0.7392, 0.0314, 0.1228], ["Ge", 0.6406, 0.7881, 0.4893], ["O", 0.1093, 0.9219, 0.7335], ["Ge", 0.2872, 0.7927, 0.4336], ["O", 0.4214, 0.8499, 0.5908], ["Ge", 0.2174, 0.0228, 0.4517], ["Si", 0.8455, 0.079, 0.3484], ["O", 0.605, 0.4318, 0.4601], ["O", 0.163, 0.8974, 0.245], ["O", 0.6396, 0.0949, 0.5689], ["O", 0.2872, 0.6219, 0.5648], ["O", 0.3368, 0.0298, 0.8707], ["Si", 0.1753, 0.7699, 0.267], ["O", 0.6371, 0.7471, 0.4308], ["Ge", 0.0374, 0.6828, 0.8331], ["O", 0.8603, 0.3799, 0.5887], ["O", 0.7803, 0.3826, 0.2204], ["O", 0.1712, 0.6763, 0.8068], ["O", 0.4239, 0.87, 0.8203], ["O", 0.6359, 0.5444, 0.3771], ["O", 0.9551, 0.4314, 0.4099], ["O", 0.7181, 0.0763, 0.7568], ["Ge", 0.8906, 0.4816, 0.2683], ["O", 0.5554, 0.5327, 0.644], ["O", 0.0233, 0.4376, 0.239], ["Si", 0.3273, 0.7151, 0.8014], ["O", 0.7305, 0.9337, 0.2375], ["Si", 0.1057, 0.0919, 0.3658], ["O", 0.0821, 0.1188, 0.5657], ["O", 0.219, 0.1919, 0.7556], ["O", 0.9389, 0.7103, 0.7923], ["O", 0.4802, 0.8152, 0.2812], ["O", 0.7723, 0.5404, 0.2833], ["Ge", 0.091, 0.9755, 0.5481], ["Ge", 0.4429, 0.7686, 0.5377], ["O", 0.5579, 0.7, 0.7088], ["O", 0.7368, 0.5675, 0.5499], ["Ge", 0.3335, 0.3104, 0.4191], ["Si", 0.9964, 0.5514, 0.4473], ["Si", 0.8059, 0.4007, 0.8524], ["O", 0.2369, 0.5652, 0.3115], ["O", 0.1938, 0.2493, 0.382], ["Si", 0.6364, 0.504, 0.795], ["O", 0.2918, 0.1954, 0.4672], ["O", 0.2899, 0.4815, 0.2222], ["O", 0.4364, 0.2865, 0.698], ["O", 0.0464, 0.5128, 0.497], ["Ge", 0.3673, 0.3399, 0.7414], ["Ge", 0.5232, 0.3689, 0.6464], ["O", 0.6849, 0.2843, 0.7392], ["O", 0.9203, 0.148, 0.2981], ["O", 0.8328, 0.3113, 0.8132], ["O", 0.0241, 0.6496, 0.2783], ["O", 0.7247, 0.7767, 0.6111], ["Ge", 0.7802, 0.2438, 0.5495], ["Ge", 0.4215, 0.021, 0.8197], ["O", 0.7251, 0.1594, 0.6593], ["O", 0.8123, 0.1833, 0.3764], ["O", 0.4781, 0.3874, 0.7898], ["O", 0.3172, 0.6992, 0.4831], ["O", 0.1298, 0.0071, 0.82], ["O", 0.4562, 0.2895, 0.3891], ["Ge", 0.0564, 0.95, 0.2693], ["O", 0.2671, 0.8147, 0.3144], ["O", 0.4062, 0.2677, 0.6029], ["O", 0.6035, 0.8047, 0.8847], ["Ge", 0.1939, 0.5432, 0.2511], ["O", 0.9115, 0.8216, 0.2967], ["O", 0.3308, 0.6173, 0.6577], ["O", 0.9753, 0.8264, 0.5777], ["O", 0.18, 0.0066, 0.6474], ["O", 0.9086, 0.205, 0.2026], ["O", 0.8992, 0.1997, 0.5298], ["O", 0.5886, 0.1451, 0.8213], ["O", 0.266, 0.825, 0.666], ["O", 0.0955, 0.8088, 0.8766], ["O", 0.878, 0.5788, 0.4647], ["O", 0.7117, 0.9352, 0.3385], ["O", 0.3305, 0.4651, 0.7272], ["Si", 0.3942, 0.6213, 0.7091], ["Ge", 0.0013, 0.4352, 0.6251], ["O", 0.0982, 0.6085, 0.6159], ["O", 0.3464, 0.0491, 0.7707], ["O", 0.702, 0.4477, 0.8331], ["O", 0.4824, 0.5272, 0.9021], ["Ge", 0.8777, 0.6891, 0.7334], ["O", 0.7975, 0.8336, 0.5144], ["O", 0.2333, 0.7051, 0.2272], ["Si", 0.8373, 0.3366, 0.3719], ["Ge", 0.1355, 0.8566, 0.6796], ["Ge", 0.2748, 0.7092, 0.6252], ["O", 0.5193, 0.666, 0.5296], ["O", 0.5933, 0.9165, 0.6631], ["Ge", 0.6667, 0.6956, 0.6661], ["O", 0.4831, 0.6655, 0.3456], ["O", 0.7181, 0.5415, 0.7444], ["Ge", 0.06, 0.2554, 0.5541], ["O", 0.1526, 0.9986, 0.3946], ["Ge", 0.7368, 0.4747, 0.4996], ["O", 0.5743, 0.8976, 0.5019], ["O", 0.9922, 0.6934, 0.6902], ["Ge", 0.5311, 0.61, 0.3941], ["O", 0.4613, 0.0833, 0.6401], ["O", 0.9475, 0.5349, 0.8654], ["Ge", 0.3648, 0.7316, 0.3294], ["O", 0.3204, 0.9482, 0.4564], ["O", 0.9506, 0.049, 0.3774], ["O", 0.1328, 0.0426, 0.912], ["O", 0.9322, 0.4074, 0.683], ["O", 0.1154, 0.6902, 0.425], ["Si", 0.2017, 0.0461, 0.7682], ["Ge", 0.89, 0.0781, 0.2416], ["Si", 0.7918, 0.6843, 0.27], ["Si", 0.1734, 0.9718, 0.8701], ["O", 0.3901, 0.7915, 0.3905], ["O", 0.8284, 0.7123, 0.2123], ["Si", 0.7088, 0.1983, 0.7805], ["O", 0.3909, 0.4832, 0.4281], ["Ge", 0.5226, 0.6469, 0.8568], ["O", 0.6842, 0.3884, 0.6474], ["O", 0.7226, 0.3158, 0.5078], ["Ge", 0.8016, 0.7405, 0.5633], ["Si", 0.6095, 0.4049, 0.4023], ["Ge", 0.5691, 0.022, 0.6241], ["O", 0.1853, 0.376, 0.5146], ["O", 0.7496, 0.3191, 0.9024], ["O", 0.6537, 0.689, 0.2793], ["O", 0.8748, 0.3831, 0.3183], ["O", 0.7077, 0.3482, 0.3889], ["O", 0.0745, 0.9389, 0.4879], ["O", 0.816, 0.7784, 0.7011], ["Ge", 0.6378, 0.8319, 0.2885], ["Ge", 0.7559, 0.0289, 0.6967], ["Ge", 0.2023, 0.5366, 0.5124], ["O", 0.2593, 0.0118, 0.5583], ["O", 0.351, 0.7011, 0.7461], ["O", 0.0788, 0.3406, 0.6088], ["O", 0.0061, 0.0245, 0.2243], ["Ge", 0.7541, 0.3148, 0.6823], ["O", 0.1373, 0.0788, 0.3106], ["O", 0.3703, 0.6218, 0.832], ["O", 0.6335, 0.636, 0.8162], ["Ge", 0.3291, 0.0916, 0.6124], ["H", 0.7987, 0.3103, 0.2138], ["H", 0.3581, 0.4876, 0.2441], ["H", 0.8325, 0.7964, 0.204], ["H", 0.9641, 0.2987, 0.2187], ["H", 0.5819, 0.865, 0.8676], ["H", 0.4662, 0.4417, 0.8895], ["H", 0.0708, 0.0718, 0.9021], ["H", 0.6711, 0.2314, 0.8977]]}, "definitions": "The barrier for holes is the channel's valence edge less the insulator's, and that for electrons is the insulator's conduction edge less the channel's. By our own rule, the glass's valence edge passes over one filled level for every 20 anions, which in oxides usually puts it 0.2 to 0.7 eV under the highest, and with nitrogen can put it further. Its conduction edge passes over up to as many empty levels that are spread over fewer than ten atoms.", "run_times": ["r²SCAN and HSE06 on the channel in our DFT code, 2 runs (3 to 12 atoms): 24 to 45 s each on 16 vCPUs (AMD EPYC, Intel Xeon).", "melt, quench and vibrations of the glass with PET-MAD, 6 runs (111 atoms): 1,515 to 1,641 s each on 4 vCPUs (AMD EPYC).", "r²SCAN relaxation of the glass in our DFT code, 6 runs (111 atoms): 100 to 684 s each on 16 vCPUs (AMD EPYC).", "levels of the glass in our DFT code, once with HSE06 and twice with dielectric-dependent PBE0, 6 runs (111 atoms): 326 to 715 s each on 16 vCPUs (AMD EPYC, Intel Xeon).", "melt and quench of the film with PET-MAD, 16 runs (150 atoms): 1,009 to 2,237 s each on 4 vCPUs (AMD EPYC, Intel Xeon).", "relaxation of the sheet on the film with PET-MAD and D3, 16 runs (186 atoms): 239 to 808 s each on 4 vCPUs (AMD EPYC, Intel Xeon).", "r²SCAN+rVV10 relaxation of the stack in our DFT code, 16 runs (186 atoms): 89 to 171 s each on 16 vCPUs (AMD EPYC, Intel Xeon)."]}